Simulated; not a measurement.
{"formula": "TiRu4Sn3", "space_group": "I4/mmm", "property": "Bader charges", "method": {"name": "r²SCAN, with Bader's analysis of the density", "program": "our DFT code", "known_error": "In our tests on over 100 crystals, our DFT code's and VASP's mean charges of an element differed by 0.01 e in the median, and by about 0.3 e at most, in perchlorates, where our DFT code's match a calculation with all the electrons."}, "notes": ["Sites are numbered by element in the order of the structure's list, and are given only where an element's atoms differ by 0.05 e or more.", "A Bader charge is not an oxidation state: in a salt it's usually smaller, and in an alloy it also counts how the atoms share the space.", "Our own script averages the atoms' charges, and gives any maximum of the density on a bond between two like atoms of a non-metal or metalloid to those atoms.", "Electrons between the atoms, as in an electride, count as an atom's unless the density has a maximum there.", "The values leave out spin–orbit coupling."], "values": {"mean_charges_e": {"Ti": 1.48, "Ru": -0.82, "Sn": 0.6}, "charges_of_unlike_sites_e": {"Sn1": 0.55, "Sn2": 0.63}, "mean_basin_volumes_Å3": {"Ti": 9.5, "Ru": 17.8, "Sn": 15.3}}, "structure": {"cell": {"a": 4.476, "c": 12.647}, "sites": [["Ti", "2a", 0, 0, 0], ["Ru", "8g", 0, 0.5, 0.1233], ["Sn", "2b", 0, 0, 0.5], ["Sn", "4e", 0, 0, 0.2464]], "relaxed_in": "r²SCAN", "starting_structure": "a calculated one from the Alexandria database"}, "ground_state": {"method": "r²SCAN", "program": "our DFT code", "energy_above_hull_meV_per_atom": 52, "magnetic_order": "none"}, "run_times": {"this_property": ["Our DFT code, r²SCAN single point with Bader charges (8 atoms, 800 k-points): 21 s on 4 vCPUs (AMD EPYC)."]}}